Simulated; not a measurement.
{"subject": "A step of wet etching: the Si–Si bond of Si(OSiH₃)(SiH₃)(OH)–SiH₃, attacked in water by HF, with 3 further water molecules", "context": "The cluster is a free molecule that stands for one site of silicon with oxygen, with no lattice to hold it. The etchant is met in dilute HF. Clusters and etchants are crossed systematically, so this needn't be a workable etch, and one step's rate isn't a film's etch rate.", "cluster_smiles": "O[Si:1]([SiH3])(O[SiH3])[SiH3:2]", "etchant_smiles": "[FH:3]", "numbered_atoms": "1 is the centre, 2 leaves it, and 3 or an atom like it attacks. Protons on N, O, S and halogens are free to move, so the names are of the starting forms.", "total_charge": 0, "method": {"search": "A learned potential (OrbMol-v2), with a correction for the solvent that we fitted to DFT, searched at random for the complexes, intermediates and saddles, with protons passing directly or by way of the other molecules. It kept only paths on which the named etchant breaks the named bond, though a water may bind the centre too, and which leave the cluster's other bonds whole. So an attack by another of the molecules, on another bond or on a capping group may be faster. Most of that search ran on a quicker network that we taught to copy the potential, which then refined the lowest. All structures are closed shells, so no path by way of radicals, or of the solid's own electrons and holes, was searched.", "structures_and_vibrations": "B3LYP-D4 in PySCF, in a C-PCM continuum of water with SMD's radii (but at least 2 Å for metals), then converged the lowest candidates, followed each saddle downhill to both its ends by relaxations in short steps, and gave the vibrations, by differences of its forces. Its basis is def2-SVP on H to F, and def2-TZVP on heavier atoms without the main groups' f functions, with diffuse functions on N, chalcogens and halogens. Every structure, vibration and energy here is from DFT or beyond. ", "energies": "Final energies are single points by PySCF, in the def2-TZVPD basis with density fitting, in SMD's continuum of water at 25 °C, with SMD18's radii for Br and I and at least 2 Å for each metal. Elements past Kr have def2's scalar-relativistic core potentials, and there is no other relativity, no spin–orbit coupling and no counterpoise correction. The second continuum is C-PCM, with 1.2 times the van der Waals radii (1.32 Å for H, and at least 2.4 Å for metals) and no surface tensions. The values in a vacuum are on the same structures. There most ions with two or more negative charges don't bind their last electrons, which only the basis holds in. CCSD(T) is a composite estimate of its basis limit in a vacuum, with ωB97M-V's solvation energy added: Hartree–Fock in quadruple zeta, MP2's correlation extrapolated from triple and quadruple zeta (both by PySCF), and Psi4's DLPNO-CCSD(T) less its local MP2 in triple zeta, with its normal cut-offs, but for a tight one on pairs and looser ones on triples. The bases are jun-cc-pV(n+d)Z for H, B to F and Al to Cl, cc-pwCVnZ for the d block, and aug-cc-pwCVnZ less its highest diffuse shell for the heavier p block, with core potentials from Cu on. The d block's outer cores and the heavier p block's d shells are correlated, and other cores are frozen. On 14 small reactions of ours, the local approximation was 0.014 eV (0.6% of their mean size) from canonical CCSD(T) on average, and at most 0.04 eV (3%), and bound every complex a little too weakly.", "charges_and_bond_orders": "Charges, Wiberg's bond orders (both in intrinsic atomic orbitals) and frontier levels are ωB97M-V's in SMD. Atoms are numbered by their lines in that point's own structure, and angles are in degrees.", "free_energies": "A free energy adds to each method's energy the zero-point and thermal terms of a rigid rotor and harmonic oscillator, with Grimme's free-rotor entropy for soft modes, at 1 mol/L. Each state is the lowest arrangement that was found for it, with no symmetry number or entropy of conformers, so values are for one bond. Changes of conformer and of hydrogen bonds, the moves of protons away from an intermediate's centre or within the reactants' and products' complexes, and a metal's uptake of water are all taken to be fast.", "barriers_and_rates": "The barrier is the largest rise in free energy along the path, from the separate reactants, their complex, or any intermediate that is reached before that rise's top. B3LYP-D4, with estimated thermal terms, judges which minima off the path are so reached. But where such a minimum seemed deep enough to raise the barrier, and its way in lay within about 30 kJ/mol of that top, ωB97M-V at 25 °C settles it for all methods. Every method's barrier is along the path that is lowest by ωB97M-V, which needn't be its own lowest. Rates are Eyring's, with no tunnelling or recrossing. The continuum is that of pure water at 25 °C at every temperature, which is a rough stand-in for a hot or concentrated bath, and its own entropy is counted in the energy. Bringing molecules together costs a gas's entropy here, so a barrier from the separate reactants probably grows too fast with temperature, by roughly 15 kJ/mol in 100 K, and these rates give no reliable activation energy."}, "known_errors": "These calculations missed their check against measurements, in every method. On 31 measured rates of molecules in water, ωB97M-V's barriers are 13 kJ/mol (17%) off on average, which is over a hundredfold in rate. It orders 49 of 53 clearly different pairs of molecules' rates rightly, but its differences are about as far off as the measured ones are large. Against 19 etch rates of Si, Ge and their compounds, each taken as one site's barrier, it's 27 kJ/mol (30%) off, and orders only 16 of 21 clear pairs rightly, so it doesn't predict selectivities. Its 22 activation energies are 30 kJ/mol (51%) too low on average. No molecule tested an oxidation, fluoride's attack on Si, or any bond of Si or Ge but Si–O, and nothing tested HfO₂, ZrO₂, a low-k film or any III–V compound but AlN. For Si–Si and Si–H bonds, ωB97M-V's barriers are 4 kJ/mol (5%) off on average against five etch rates of silicon, in baths with no oxidant. In our own tests, three new searches in place of the one, with an earlier and less thorough way of following them up, moved 102 barriers by 4 kJ/mol (6%) on average, 13 of them by over 10, and by at most 26. Converging and vibrating the structures again in a triple-zeta basis on every atom moved 21 smaller cases' barriers by 1.2 kJ/mol (1.4%) on average, and by at most 4. The forces leave out the grid's response. Adding it, on a finer grid, moved 34 structures' free energies by 0.3 kJ/mol on average (0.4% of a typical barrier), and by at most 3.", "separate_reactants": {"about": "The zero of every level is the cluster alone at 1 mol/L, and the etchant together with its waters at 1 mol/L, each in the continuum.", "cluster": {"centre": "Si2", "centre's_charge": 1.07, "centre's_neighbours": [{"atoms": "Si2–Si4", "group": "SiH₃, which leaves", "length_ang": 2.353, "bond_order": 0.93, "charge": 0.34}, {"atoms": "Si2–O1", "group": "OH", "length_ang": 1.662, "bond_order": 0.76, "charge": -0.9, "hydrogen_bonds_accepted": 0, "angle_from_the_leaving_atom": 111}, {"atoms": "Si2–Si3", "group": "SiH₃", "length_ang": 2.353, "bond_order": 0.93, "charge": 0.33, "angle_from_the_leaving_atom": 115}, {"atoms": "Si2–O5", "group": "O(Si)", "length_ang": 1.649, "bond_order": 0.72, "charge": -1.01, "hydrogen_bonds_accepted": 0, "angle_from_the_leaving_atom": 106}], "highest_filled_eV": -9.19, "lowest_empty_eV": 0.792}, "etchant_with_its_waters": {"molecules": "HF + 3 H₂O", "highest_filled_eV": -11.694}}, "mechanism": "associative: the centre takes a new group, and the bond breaks afterwards", "lowest_path_found": [{"point": "the reactants' complex", "molecules": "Si₄H₁₀O₂ + HF + 3 H₂O", "free_energy_at_25_C_kJ_per_mol": {"ωB97M-V": 20.5, "PBE0-D3(BJ)": 14.7, "r²SCAN-D4": 15.8, "LC-ωPBE-D3(BJ)": 18.6, "ωB97M-V in C-PCM": 21.5}, "energy_without_thermal_terms_by_ωB97M-V_kJ_per_mol": -31.6, "centre": "Si2", "centre's_charge": 1.05, "centre's_neighbours": [{"atoms": "Si2–Si6", "group": "SiH₃, which leaves", "length_ang": 2.355, "bond_order": 0.93, "charge": 0.33}, {"atoms": "Si2–O1", "group": "OH", "length_ang": 1.658, "bond_order": 0.77, "charge": -0.89, "hydrogen_bonds_accepted": 1, "angle_from_the_leaving_atom": 110}, {"atoms": "Si2–Si3", "group": "SiH₃", "length_ang": 2.35, "bond_order": 0.94, "charge": 0.35, "angle_from_the_leaving_atom": 116}, {"atoms": "Si2–O4", "group": "O(Si)", "length_ang": 1.652, "bond_order": 0.71, "charge": -1.01, "hydrogen_bonds_accepted": 0, "angle_from_the_leaving_atom": 107}], "imaginary_modes_counted_as_real_per_cm": ["10i"]}, {"point": "saddle 1", "what": "Between the two ends of its descents, Si2–F7 forms, H23 moves from O9 to O8 and H25 moves from F7 to O9.", "unstable_mode_per_cm": "533i", "that_mode_mostly_changes": ["O9–H23", "O8–H23"], "free_energy_at_25_C_kJ_per_mol": {"ωB97M-V": 46.8, "PBE0-D3(BJ)": 48.0, "r²SCAN-D4": 39.3, "LC-ωPBE-D3(BJ)": 48.2, "ωB97M-V in C-PCM": 58.7}, "energy_without_thermal_terms_by_ωB97M-V_kJ_per_mol": -10.1, "note": "By ωB97M-V, with the thermal terms, it lies under a neighbouring minimum, and so is no barrier from that side.", "centre": "Si2", "centre's_charge": 1.09, "centre's_neighbours": [{"atoms": "Si2–Si6", "group": "SiH₃, which leaves", "length_ang": 2.348, "bond_order": 0.92, "charge": 0.33}, {"atoms": "Si2–O1", "group": "OH", "length_ang": 1.7, "bond_order": 0.68, "charge": -0.86, "hydrogen_bonds_accepted": 1, "angle_from_the_leaving_atom": 115}, {"atoms": "Si2–Si3", "group": "SiH₃", "length_ang": 2.347, "bond_order": 0.92, "charge": 0.33, "angle_from_the_leaving_atom": 119}, {"atoms": "Si2–O4", "group": "O(Si)", "length_ang": 1.719, "bond_order": 0.6, "charge": -1.04, "hydrogen_bonds_accepted": 0, "angle_from_the_leaving_atom": 101}, {"atoms": "Si2–F7", "group": "F", "length_ang": 2.054, "bond_order": 0.26, "charge": -0.65, "hydrogen_bonds_accepted": 1, "angle_from_the_leaving_atom": 81}], "other_changing_bonds": [{"atoms": "F7–H25", "length_ang": 1.487, "bond_order": 0.17}, {"atoms": "O8–H23", "length_ang": 1.198, "bond_order": 0.43}, {"atoms": "O9–H23", "length_ang": 1.22, "bond_order": 0.41}, {"atoms": "O9–H25", "length_ang": 1.02, "bond_order": 0.67}]}, {"point": "intermediate 1", "what": "an adduct", "molecules": "Si₄H₁₀O₂F⁻ + H₃O⁺ + 2 H₂O", "free_energy_at_25_C_kJ_per_mol": {"ωB97M-V": 51.6, "PBE0-D3(BJ)": 52.7, "r²SCAN-D4": 45.7, "LC-ωPBE-D3(BJ)": 53.0, "ωB97M-V in C-PCM": 63.9}, "energy_without_thermal_terms_by_ωB97M-V_kJ_per_mol": -17.2, "centre": "Si2", "centre's_charge": 1.13, "centre's_neighbours": [{"atoms": "Si2–Si6", "group": "SiH₃, which leaves", "length_ang": 2.361, "bond_order": 0.9, "charge": 0.3}, {"atoms": "Si2–O1", "group": "OH", "length_ang": 1.715, "bond_order": 0.66, "charge": -0.85, "hydrogen_bonds_accepted": 1, "angle_from_the_leaving_atom": 120}, {"atoms": "Si2–Si3", "group": "SiH₃", "length_ang": 2.36, "bond_order": 0.91, "charge": 0.3, "angle_from_the_leaving_atom": 119}, {"atoms": "Si2–O4", "group": "O(Si)", "length_ang": 1.806, "bond_order": 0.5, "charge": -1.02, "hydrogen_bonds_accepted": 1, "angle_from_the_leaving_atom": 96}, {"atoms": "Si2–F7", "group": "F", "length_ang": 1.807, "bond_order": 0.41, "charge": -0.68, "hydrogen_bonds_accepted": 0, "angle_from_the_leaving_atom": 86}]}, {"point": "saddle 2", "what": "Between the two ends of its descents, Si2–Si6 breaks, H11 moves from O1 to Si6, H23 moves from O8 to O1 and H26 moves from O10 to O8.", "unstable_mode_per_cm": "67i", "that_mode_mostly_changes": ["Si6–H11", "Si2–Si6"], "free_energy_at_25_C_kJ_per_mol": {"ωB97M-V": 72.7, "PBE0-D3(BJ)": 77.1, "r²SCAN-D4": 71.9, "LC-ωPBE-D3(BJ)": 90.5, "ωB97M-V in C-PCM": 84.2}, "energy_without_thermal_terms_by_ωB97M-V_kJ_per_mol": 13.5, "centre": "Si2", "centre's_charge": 1.52, "centre's_neighbours": [{"atoms": "Si2–Si6", "group": "SiH₃, which leaves", "length_ang": 3.489, "bond_order": 0.13, "charge": -0.28}, {"atoms": "Si2–O1", "group": "OH", "length_ang": 1.656, "bond_order": 0.72, "charge": -0.87, "hydrogen_bonds_accepted": 1, "angle_from_the_leaving_atom": 72}, {"atoms": "Si2–Si3", "group": "SiH₃", "length_ang": 2.328, "bond_order": 0.92, "charge": 0.33, "angle_from_the_leaving_atom": 73}, {"atoms": "Si2–O4", "group": "O(Si)", "length_ang": 1.647, "bond_order": 0.71, "charge": -1.0, "hydrogen_bonds_accepted": 1, "angle_from_the_leaving_atom": 87}, {"atoms": "Si2–F7", "group": "F", "length_ang": 1.633, "bond_order": 0.6, "charge": -0.59, "hydrogen_bonds_accepted": 0, "angle_from_the_leaving_atom": 170}], "other_changing_bonds": [{"atoms": "Si6–H11", "length_ang": 2.548, "bond_order": 0.07}, {"atoms": "O8–H26", "length_ang": 1.43, "bond_order": 0.25}, {"atoms": "O10–H26", "length_ang": 1.064, "bond_order": 0.58}]}, {"point": "the products' complex", "molecules": "Si₃H₇O₂F + SiH₄ + 3 H₂O", "free_energy_at_25_C_kJ_per_mol": {"ωB97M-V": -116.6, "PBE0-D3(BJ)": -93.2, "r²SCAN-D4": -107.2, "LC-ωPBE-D3(BJ)": -102.4, "ωB97M-V in C-PCM": -113.8}, "energy_without_thermal_terms_by_ωB97M-V_kJ_per_mol": -165.0, "centre": "Si2", "centre's_charge": 1.57, "centre's_neighbours": [{"atoms": "Si2–Si6", "group": "SiH₄, which leaves", "length_ang": 4.135, "bond_order": 0, "charge": 0.56}, {"atoms": "Si2–O1", "group": "OH", "length_ang": 1.626, "bond_order": 0.79, "charge": -0.91, "hydrogen_bonds_accepted": 1}, {"atoms": "Si2–Si3", "group": "SiH₃", "length_ang": 2.335, "bond_order": 0.92, "charge": 0.33}, {"atoms": "Si2–O4", "group": "O(Si)", "length_ang": 1.624, "bond_order": 0.75, "charge": -1.01, "hydrogen_bonds_accepted": 0}, {"atoms": "Si2–F7", "group": "F", "length_ang": 1.63, "bond_order": 0.6, "charge": -0.59, "hydrogen_bonds_accepted": 0}]}], "barrier": {"at_25_C_kJ_per_mol": {"ωB97M-V": 72.7, "PBE0-D3(BJ)": 77.1, "r²SCAN-D4": 71.9, "LC-ωPBE-D3(BJ)": 90.5, "ωB97M-V in C-PCM": 84.2}, "range_over_the_methods_kJ_per_mol": 18.6, "that_range_as_percent_of_ωB97M-V's_barrier": 26, "by_ωB97M-V_it_runs": "from the separate reactants to saddle 2", "its_parts_by_ωB97M-V_kJ_per_mol": {"energy_in_a_vacuum": 89.8, "the_continuum": -76.3, "zero_point_energy": 6.1, "thermal_enthalpy": -1.9, "minus_T_times_entropy": 55.0}, "the_same_rise_by_the_structures'_B3LYP-D4_kJ_per_mol": 92.3}, "rates": [{"celsius": 25, "barrier_by_ωB97M-V_kJ_per_mol": 72.7, "log10_of_the_rate_per_second_with_1_mol_per_L_of_etchant": {"ωB97M-V": 0.1, "PBE0-D3(BJ)": -0.7, "r²SCAN-D4": 0.2, "LC-ωPBE-D3(BJ)": -3.1, "ωB97M-V in C-PCM": -2.0}, "log10_of_the_dilute_rate_constant_from_the_separate_reactants_by_ωB97M-V_L_per_mol_s": 0.1}, {"celsius": 80, "barrier_by_ωB97M-V_kJ_per_mol": 83.0, "log10_of_the_rate_per_second_with_1_mol_per_L_of_etchant": {"ωB97M-V": 0.6, "PBE0-D3(BJ)": -0.1, "r²SCAN-D4": 0.7, "LC-ωPBE-D3(BJ)": -2.0, "ωB97M-V in C-PCM": -1.1}}], "another_path": {"mechanism": "associative: the centre takes a new group, and the bond breaks afterwards", "points": ["the reactants' complex", "saddle 1", "intermediate 1", {"point": "saddle 3", "what": "Between the two ends of its descents, Si2–Si6 breaks.", "unstable_mode_per_cm": "65i", "that_mode_mostly_changes": ["Si2–Si6"], "free_energy_at_25_C_kJ_per_mol": {"ωB97M-V": 72.9, "PBE0-D3(BJ)": 77.7, "r²SCAN-D4": 72.3, "LC-ωPBE-D3(BJ)": 90.9, "ωB97M-V in C-PCM": 84.4}, "energy_without_thermal_terms_by_ωB97M-V_kJ_per_mol": 13.7, "centre": "Si2", "centre's_charge": 1.53, "centre's_neighbours": [{"atoms": "Si2–Si6", "group": "SiH₃, which leaves", "length_ang": 3.531, "bond_order": 0.11, "charge": -0.28}, {"atoms": "Si2–O1", "group": "OH", "length_ang": 1.654, "bond_order": 0.72, "charge": -0.88, "hydrogen_bonds_accepted": 1, "angle_from_the_leaving_atom": 71}, {"atoms": "Si2–Si3", "group": "SiH₃", "length_ang": 2.331, "bond_order": 0.92, "charge": 0.33, "angle_from_the_leaving_atom": 73}, {"atoms": "Si2–O4", "group": "O(Si)", "length_ang": 1.646, "bond_order": 0.71, "charge": -1.0, "hydrogen_bonds_accepted": 1, "angle_from_the_leaving_atom": 87}, {"atoms": "Si2–F7", "group": "F", "length_ang": 1.63, "bond_order": 0.6, "charge": -0.59, "hydrogen_bonds_accepted": 0, "angle_from_the_leaving_atom": 170}]}, {"point": "intermediate 2", "what": "an intermediate with the bond broken and a new group on the centre", "molecules": "Si₃H₇O₂F + SiH₃⁻ + H₃O⁺ + 2 H₂O", "free_energy_at_25_C_kJ_per_mol": {"ωB97M-V": 58.0, "PBE0-D3(BJ)": 57.9, "r²SCAN-D4": 50.8, "LC-ωPBE-D3(BJ)": 73.2, "ωB97M-V in C-PCM": 71.0}, "energy_without_thermal_terms_by_ωB97M-V_kJ_per_mol": 6.5, "centre": "Si2", "centre's_charge": 1.56, "centre's_neighbours": [{"atoms": "Si2–Si6", "group": "SiH₃, which leaves", "length_ang": 4.053, "bond_order": 0, "charge": -0.24}, {"atoms": "Si2–O1", "group": "OH", "length_ang": 1.64, "bond_order": 0.77, "charge": -0.88, "hydrogen_bonds_accepted": 1, "angle_from_the_leaving_atom": 49}, {"atoms": "Si2–Si3", "group": "SiH₃", "length_ang": 2.335, "bond_order": 0.93, "charge": 0.35, "angle_from_the_leaving_atom": 160}, {"atoms": "Si2–O4", "group": "O(Si)", "length_ang": 1.624, "bond_order": 0.75, "charge": -1.01, "hydrogen_bonds_accepted": 0, "angle_from_the_leaving_atom": 79}, {"atoms": "Si2–F7", "group": "F", "length_ang": 1.624, "bond_order": 0.61, "charge": -0.58, "hydrogen_bonds_accepted": 0, "angle_from_the_leaving_atom": 81}]}, {"point": "saddle 4", "what": "Between the two ends of its descents, H22 moves from O8 to Si6 and H27 moves from O10 to O8.", "unstable_mode_per_cm": "496i", "that_mode_mostly_changes": ["O10–H27", "O8–H27"], "free_energy_at_25_C_kJ_per_mol": {"ωB97M-V": 60.0, "PBE0-D3(BJ)": 58.8, "r²SCAN-D4": 48.3, "LC-ωPBE-D3(BJ)": 72.9, "ωB97M-V in C-PCM": 69.3}, "energy_without_thermal_terms_by_ωB97M-V_kJ_per_mol": 14.4, "centre": "Si2", "centre's_charge": 1.59, "centre's_neighbours": [{"atoms": "Si2–Si6", "group": "SiH₃, which leaves", "length_ang": 4.41, "bond_order": 0, "charge": -0.21}, {"atoms": "Si2–O1", "group": "OH", "length_ang": 1.638, "bond_order": 0.75, "charge": -0.89, "hydrogen_bonds_accepted": 1, "angle_from_the_leaving_atom": 40}, {"atoms": "Si2–Si3", "group": "SiH₃", "length_ang": 2.336, "bond_order": 0.92, "charge": 0.32, "angle_from_the_leaving_atom": 126}, {"atoms": "Si2–O4", "group": "O(Si)", "length_ang": 1.618, "bond_order": 0.76, "charge": -1.01, "hydrogen_bonds_accepted": 0, "angle_from_the_leaving_atom": 72}, {"atoms": "Si2–F7", "group": "F", "length_ang": 1.625, "bond_order": 0.61, "charge": -0.59, "hydrogen_bonds_accepted": 0, "angle_from_the_leaving_atom": 123}], "other_changing_bonds": [{"atoms": "Si6–H22", "length_ang": 2.229, "bond_order": 0.21}, {"atoms": "O8–H22", "length_ang": 1.034, "bond_order": 0.65}, {"atoms": "O8–H27", "length_ang": 1.179, "bond_order": 0.45}, {"atoms": "O10–H27", "length_ang": 1.24, "bond_order": 0.39}]}, "the products' complex"], "barrier_at_25_C_kJ_per_mol": {"ωB97M-V": 72.9, "PBE0-D3(BJ)": 77.7, "r²SCAN-D4": 72.3, "LC-ωPBE-D3(BJ)": 90.9, "ωB97M-V in C-PCM": 84.4}}, "net_reaction": {"about": "That bond's reaction with the neutral reagent, between separate molecules in the continuum with no explicit water, each at 1 mol/L but for water, which is pure. Against eight measured equilibria, ωB97M-V's net reactions are 28 kJ/mol (109%) too favourable for the four in which HF replaces a borate's OH, and 6 (47%) off on average for the rest. Against the NBS tables (Wagman et al., J. Phys. Chem. Ref. Data 11, Suppl. 2, 1982), ωB97M-V in SMD hydrates a lone HF 14 kJ/mol (43%) too weakly, and a water 4 kJ/mol (16%) too strongly, which by itself makes the side with HF too high.", "smiles": "F + O[Si]([SiH3])([SiH3])O[SiH3] >> O[Si](F)([SiH3])O[SiH3] + [SiH4]", "free_energy_at_25_C_kJ_per_mol": {"ωB97M-V": -163.4, "PBE0-D3(BJ)": -139.6, "r²SCAN-D4": -159.2, "LC-ωPBE-D3(BJ)": -146.7, "CCSD(T)": -158.3, "ωB97M-V in C-PCM": -165.1}, "energy_without_thermal_terms_by_ωB97M-V_kJ_per_mol": -156.7}, "other_saddles_or_held_points": {"about": "These are the structures' own B3LYP-D4 energies, with no thermal terms, above the reactants' complex. None is on the paths above.", "list": [{"between": ["the reactants' complex", "intermediate 2"], "is_a_saddle": true, "energy_kJ_per_mol": 88.7, "changing_bonds_ang": ["Si–Si 3.05"]}]}, "starts_in_the_search": 8169, "series": ["Si(SiH₃)(OH)R–SiH₃, in which what changes is the group R on the centre", "Si(OSiH₃)(SiH₃)(OH)–SiH₃ with each etchant"], "structures_ang": {"the separate cluster": ["O 1.835 -0.518 0.989", "Si 0.522 0.165 0.232", "Si 0.935 -0.160 -2.062", "Si 0.239 2.407 0.884", "O -0.864 -0.613 0.672", "Si -1.834 -1.936 0.521", "H 1.948 -0.393 1.944", "H -0.222 0.324 -2.860", "H 2.146 0.598 -2.476", "H 1.149 -1.601 -2.360", "H 1.430 3.215 0.508", "H 0.049 2.498 2.357", "H -0.956 2.988 0.215", "H -3.223 -1.529 0.833", "H -1.396 -2.989 1.469", "H -1.759 -2.456 -0.867"], "the reactants' complex": ["O 0.593 0.822 -0.669", "Si 1.546 0.053 0.450", "Si 2.378 1.734 1.865", "O 0.630 -0.978 1.359", "Si -0.876 -1.565 1.673", "Si 3.167 -1.263 -0.639", "F -2.941 -0.941 -2.160", "O -3.618 0.533 -0.391", "O -1.621 2.174 0.201", "O -0.291 -0.620 -2.706", "H -3.227 -0.320 -1.384", "H 1.254 2.489 2.483", "H 3.196 1.130 2.951", "H 3.233 2.686 1.107", "H -1.743 -0.490 2.213", "H -1.482 -2.104 0.432", "H -0.740 -2.647 2.675", "H 4.093 -0.415 -1.437", "H 2.501 -2.229 -1.556", "H 3.967 -2.030 0.353", "H -1.242 -0.795 -2.531", "H -3.828 0.044 0.420", "H -2.872 1.160 -0.151", "H -0.795 1.753 -0.139", "H -1.687 3.023 -0.263", "H 0.135 -1.492 -2.700", "H 0.270 0.288 -1.454"], "saddle 1": ["O 0.376 0.019 -1.247", "Si -0.091 1.031 0.037", "Si -0.845 0.078 2.044", "O -1.625 1.407 -0.641", "Si -2.214 1.693 -2.140", "Si 0.926 3.147 0.073", "F 1.724 0.508 0.845", "O 0.690 -3.404 0.552", "O 2.533 -1.864 0.829", "O -0.834 -2.406 -1.293", "H 1.303 -0.259 -1.203", "H -0.365 0.881 3.205", "H -2.332 0.012 2.155", "H -0.336 -1.308 2.240", "H -1.267 2.507 -2.949", "H -3.492 2.437 -2.013", "H -2.478 0.426 -2.871", "H 2.203 3.152 -0.697", "H 0.071 4.227 -0.500", "H 1.255 3.556 1.468", "H -0.477 -1.482 -1.347", "H 0.185 -3.437 1.382", "H 1.592 -2.631 0.706", "H -1.758 -2.309 -1.014", "H 2.210 -0.897 0.872", "H 0.053 -3.035 -0.155", "H 2.993 -2.051 1.663"], "intermediate 1": ["O 1.453 0.160 -1.169", "Si 0.696 1.208 -0.042", "Si -1.549 1.862 -0.363", "O 0.275 -0.234 0.961", "Si 1.301 -1.392 1.526", "Si 1.983 2.286 1.618", "F 1.166 2.580 -1.119", "O -2.165 -1.855 -1.650", "O 0.237 -1.932 -2.255", "O -2.097 -1.460 0.830", "H 1.877 0.648 -1.891", "H -2.472 1.473 0.742", "H -1.675 3.338 -0.522", "H -2.107 1.253 -1.608", "H 1.336 -2.573 0.625", "H 2.682 -0.858 1.653", "H 0.833 -1.841 2.862", "H 1.476 3.674 1.825", "H 1.979 1.630 2.958", "H 3.412 2.423 1.208", "H -2.203 -1.674 -0.617", "H -2.562 -1.085 -2.095", "H -1.126 -1.888 -1.922", "H 0.707 -1.160 -1.823", "H 0.639 -2.730 -1.876", "H -1.270 -0.914 0.944", "H -2.826 -0.938 1.201"], "saddle 2": ["O 0.959 0.792 1.046", "Si 0.088 0.978 -0.351", "Si -1.138 2.938 -0.626", "O -0.697 -0.403 -0.784", "Si -2.122 -1.221 -0.491", "Si -2.149 1.178 2.318", "F 1.312 1.002 -1.431", "O 2.775 -1.216 1.274", "O 1.102 -1.994 -2.326", "O 3.288 -1.890 -1.070", "H 0.321 0.834 1.797", "H -0.787 3.594 -1.921", "H -2.589 2.639 -0.641", "H -0.818 3.882 0.471", "H -2.147 -1.740 0.893", "H -3.278 -0.336 -0.746", "H -2.126 -2.349 -1.452", "H -2.193 0.318 3.578", "H -2.428 2.522 2.982", "H -3.561 0.892 1.832", "H 2.382 -1.939 -1.592", "H 3.560 -0.891 1.744", "H 2.137 -0.457 1.249", "H 3.838 -1.208 -1.496", "H 0.737 -2.893 -2.343", "H 3.093 -1.581 -0.071", "H 0.443 -1.451 -1.842"], "the products' complex": ["O -0.589 -1.607 -0.200", "Si -1.771 -0.584 -0.646", "Si -3.068 0.084 1.177", "O -1.174 0.683 -1.469", "Si -0.644 1.399 -2.861", "Si 1.159 2.023 0.663", "F -2.738 -1.381 -1.688", "O 1.823 -1.524 -1.193", "O 2.929 -1.178 1.270", "O 0.480 -1.811 2.385", "H 0.321 -1.574 -0.645", "H -3.582 -1.113 1.891", "H -2.244 0.894 2.106", "H -4.213 0.898 0.695", "H -1.649 1.196 -3.932", "H 0.648 0.797 -3.264", "H -0.470 2.843 -2.591", "H 0.203 3.120 0.376", "H 2.243 2.539 1.537", "H 0.455 0.921 1.353", "H 1.748 1.536 -0.606", "H 1.953 -0.719 -1.717", "H 3.582 -1.849 1.520", "H 2.327 -1.373 -0.350", "H 2.109 -1.414 1.771", "H 0.154 -1.052 2.893", "H 0.006 -1.755 1.526"], "saddle 3": ["O 0.921 0.917 0.975", "Si 0.000 0.955 -0.399", "Si -1.411 2.781 -0.729", "O -0.698 -0.502 -0.717", "Si -1.945 -1.467 -0.168", "Si -2.118 1.117 2.422", "F 1.172 1.014 -1.530", "O 2.915 -0.932 1.111", "O 1.095 -1.984 -2.369", "O 3.328 -1.628 -1.250", "H 0.295 0.930 1.742", "H -1.039 3.488 -1.989", "H -2.810 2.311 -0.859", "H -1.292 3.737 0.398", "H -1.587 -2.075 1.130", "H -3.199 -0.692 -0.063", "H -2.091 -2.525 -1.195", "H -2.682 -0.047 3.227", "H -1.922 2.092 3.581", "H -3.440 1.677 1.919", "H 2.403 -1.784 -1.714", "H 3.701 -0.536 1.519", "H 2.215 -0.230 1.130", "H 3.783 -0.912 -1.730", "H 0.815 -2.913 -2.332", "H 3.168 -1.306 -0.251", "H 0.422 -1.485 -1.860"], "intermediate 2": ["O -0.577 -0.754 1.072", "Si -0.903 -1.656 -0.258", "Si -3.150 -1.461 -0.863", "O 0.095 -1.272 -1.481", "Si 1.356 -0.366 -2.055", "Si 2.565 -1.090 1.762", "F -0.574 -3.204 0.105", "O 1.442 2.146 1.551", "O -1.561 2.510 -1.296", "O -1.035 1.832 1.128", "H 0.415 -0.700 1.360", "H -3.408 -0.060 -1.284", "H -4.021 -1.800 0.290", "H -3.439 -2.377 -1.995", "H 2.637 -1.004 -1.679", "H 1.283 1.002 -1.492", "H 1.227 -0.315 -3.529", "H 2.652 -2.440 1.071", "H 3.904 -0.524 1.324", "H 2.942 -1.523 3.169", "H -0.752 2.491 -1.834", "H 1.687 1.183 1.605", "H 1.667 2.515 2.421", "H -2.149 1.855 -1.707", "H -1.015 0.825 1.135", "H -1.245 2.110 0.162", "H -0.044 2.077 1.318"], "saddle 4": ["O -0.420 -1.382 0.417", "Si -0.792 -1.344 -1.178", "Si -2.603 0.048 -1.668", "O 0.504 -0.985 -2.078", "Si 2.113 -0.794 -2.398", "Si 2.538 -0.420 1.561", "F -1.224 -2.865 -1.551", "O 0.534 1.731 0.156", "O -2.154 -0.245 2.257", "O -1.398 2.152 1.548", "H 0.450 -0.975 0.724", "H -3.028 -0.161 -3.076", "H -2.202 1.464 -1.481", "H -3.737 -0.267 -0.763", "H 2.483 0.626 -2.205", "H 2.337 -1.184 -3.810", "H 2.914 -1.658 -1.502", "H 2.846 -1.903 1.618", "H 3.864 0.084 1.024", "H 2.710 -0.072 3.027", "H -1.592 -0.769 1.641", "H 1.113 0.991 0.586", "H 1.097 2.521 0.082", "H -3.068 -0.451 2.007", "H -1.153 2.650 2.346", "H -1.742 1.251 1.861", "H -0.389 1.957 0.854"]}, "run_times": ["search by a learned potential (OrbMol-v2) plus a model of solvation (27 atoms): 879 s on 32 vCPUs (AMD EPYC).", "convergence of saddles, with the descents to their ends, by B3LYP-D4 in C-PCM water, in PySCF, 5 runs (27 atoms): 484 to 1,220 s each on 8 vCPUs (AMD EPYC).", "relaxation of the lowest candidates by B3LYP-D4 in C-PCM water, in PySCF, 4 runs (27 atoms): 462 to 526 s each on 8 vCPUs (AMD EPYC, Intel Xeon).", "vibrations by B3LYP-D4 in C-PCM water, in PySCF, 10 runs (13 to 27 atoms): 105 to 1,123 s each on 16 vCPUs (AMD EPYC, Intel Xeon).", "search by a learned potential (OrbMol-v2) plus a model of solvation, 3 runs (11 to 16 atoms): 94 to 238 s each on 16 vCPUs (AMD EPYC).", "relaxation of the lowest candidates by B3LYP-D4 in C-PCM water, in PySCF, 5 runs (2 to 16 atoms): 12 to 224 s each on 4 vCPUs (AMD EPYC).", "vibrations by B3LYP-D4 in C-PCM water, in PySCF, 3 runs (2 to 11 atoms): 7 to 113 s each on 4 vCPUs (AMD EPYC).", "search by a learned potential (OrbMol-v2) plus a model of solvation, 2 runs (2 to 5 atoms): 11 to 16 s each on 4 vCPUs (AMD EPYC).", "def2-TZVPD single points in PySCF, in four functionals in SMD water, and in ωB97M-V also in C-PCM and a vacuum, 13 runs (2 to 27 atoms): 11 to 1,265 s each on 4 vCPUs (AMD EPYC, Intel Xeon)."]}